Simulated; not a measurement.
{"material": "amorphous Zr₇₄Hf₂₀Ba₆ oxide", "family": "amorphous high-κ oxides", "design": {"base": "Zr", "second": "Hf", "second_percent": 20, "third": "Ba", "third_percent": 6, "fourth": null, "fourth_percent": 0, "nitrogen": 0}, "nominal_atomic_percent": {"Ba": 2.04, "Hf": 6.8, "O": 65.99, "Zr": 25.17}, "method": "One cell of this glass, which learned potentials quenched from the melt and DFT then relaxed. One cell's values scatter about the glass's. Springs kept the hot anions from pairing. So fast a quench leaves more disorder than a real glass has, and the composition may really crystallise or unmix. VASP then calculated the cells in r²SCAN+rVV10 at one k-point, without spin. A cell counts as relaxed if no force is over 0.15 eV/Å. A learned potential proposes how the ions follow a strain or a field, and directions in which it slides are pinned. That can leave one cell's modulus a fifth too high. The moduli are Voigt's averages, an upper bound. Neighbours are counted within 1.32 times the cation's usual distance to its three nearest anions, and their means are over the cations. The mean bond length averages each kind of bond's median. The formation energy is from the elements' crystals and molecules, whose runs had their own cutoff and k-meshes, with no correction. The electrons' responses are plain r²SCAN's. The spectrum is of independent electrons on a finer mesh, with the empty bands raised by HSE06's shift. Tauc's line is fitted where α is 30,000 to 200,000 per cm, and no gap is given where it ends well below the cells' lowest transitions. The index is at 633 nm, from ε∞ in a finite field, with that spectrum's dispersion.", "check_against_measurements": {"summary": "Against measurements on dense films and bulk glasses of oxides and oxynitrides, this method's mean error, and its root-mean-square error in a change, were: density 1% low and 5% (45 cases); Young's modulus 18% low and 21% (29 cases); index 1% high and 3% (34 cases); dielectric constant κ 3% low and 37% (76 cases); Tauc gap 13% low and 23% (31 cases, and 1 with no value). Over amorphous materials of all sorts, they were 1% high and 2% for 50 bond lengths, and 1% high and 13% for 53 coordination numbers. No formation energy or thermal conductivity was compared.", "properties": {"density": {"bar": "met", "least_change_taken_as_resolved": "12%"}, "Young's modulus": {"bar": "missed, with an error in a change of 21% (23% among films), against a bar of 11% and 64% for predicting no change", "least_change_taken_as_resolved": "26%"}, "refractive index": {"bar": "missed, with an error in a change of 4.1% among films, against a bar of 3.5% and 19% for predicting no change", "least_change_taken_as_resolved": "7%"}, "dielectric constant κ": {"bar": "missed, with an error in a change of 37% (45% among films), against a bar of 15% and 90% for predicting no change", "least_change_taken_as_resolved": "57%"}, "Tauc gap": {"bar": "missed, with an error in a change of 23%, against a bar of 9% and 39% for predicting no change", "least_change_taken_as_resolved": "26%"}, "mean bond length": {"bar": "missed, with an error in a change of 2.7% among films, against a bar of 2% and 22% for predicting no change", "least_change_taken_as_resolved": "4%"}, "mean coordination number": {"bar": "missed, with an error in a change of 13% (15% among films), against a bar of 10% and 69% for predicting no change", "least_change_taken_as_resolved": "17%"}}}, "known_limit": "In the comparison with measurements, five of nine films with much La or Zr had a calculated κ of 1.6 to 1.8 times the measured one, though two of LaLuO₃ had a third too little. So a rise in κ that comes from adding either may not be real.", "atoms_in_the_cell": {"Ba": 2, "Hf": 7, "O": 66, "Zr": 25}, "density_g_per_cm3": 6.218, "youngs_modulus_gpa": 133.565, "mean_coordination": 6.529, "mean_bond_length_angstrom": 2.173, "formation_energy_ev_per_atom": -3.667, "bulk_modulus_gpa": 118.903, "shear_modulus_gpa": 50.871, "failures": [], "structure_from_the_learned_potential": {"cubic_cell_side_angstrom": 10.891, "positions_angstrom": {"Ba": [[9.839, 10.742, 1.92], [8.652, 5.18, 8.267]], "Hf": [[0.632, 7.02, 10.681], [6.218, 8.391, 2.388], [7.41, 2.006, 10.128], [7.964, 8.025, 10.388], [0.233, 6.793, 6.131], [9.848, 7.003, 2.426], [3.939, 2.879, 10.84]], "O": [[6.966, 3.689, 7.012], [6.089, 1.115, 6.42], [8.165, 8.13, 1.514], [1.26, 8.646, 6.127], [4.872, 6.415, 5.323], [2.044, 9.573, 3.714], [6.902, 5.986, 10.564], [1.317, 6.845, 8.183], [0.14, 4.845, 6.753], [0.587, 5.936, 1.674], [5.837, 10.337, 2.069], [2.266, 2.957, 5.486], [3.346, 4.901, 6.995], [7.449, 7.883, 3.983], [6.92, 3.093, 1.108], [0.285, 3.833, 3.869], [3.53, 9.843, 0.59], [2.692, 0.212, 6.121], [3.22, 6.454, 3.254], [4.501, 8.852, 3.476], [10.839, 8.304, 1.312], [9.128, 3.092, 5.324], [6.537, 9.172, 6.271], [2.765, 6.538, 0.097], [2.001, 6.325, 5.308], [9.607, 7.605, 7.099], [5.604, 5.809, 8.32], [5.935, 6.348, 2.64], [3.104, 1.202, 3.644], [3.012, 3.87, 3.16], [2.641, 1.591, 9.915], [8.799, 5.255, 2.101], [5.656, 2.986, 9.6], [4.536, 1.583, 1.322], [4.123, 7.852, 8.975], [6.056, 0.269, 9.472], [0.573, 4.935, 9.969], [3.895, 2.156, 7.488], [5.698, 8.082, 0.38], [7.769, 0.741, 0.68], [7.323, 6.7, 6.343], [9.539, 6.894, 10.153], [8.785, 10.173, 6.994], [1.025, 10.377, 8.368], [9.896, 9.631, 4.571], [9.033, 9.614, 9.828], [0.339, 1.271, 4.037], [3.384, 10.313, 8.86], [7.234, 4.221, 3.864], [10.491, 2.616, 1.668], [2.045, 3.397, 0.886], [0.991, 2.907, 8.246], [3.809, 8.447, 6.524], [8.312, 1.245, 8.47], [0.182, 1.05, 6.665], [6.595, 8.646, 8.807], [4.987, 3.582, 5.472], [9.062, 3.246, 10.119], [10.022, 6.895, 4.421], [10.869, 0.928, 10.248], [8.173, 1.755, 3.348], [1.485, 8.708, 10.035], [4.636, 4.761, 0.865], [5.657, 1.577, 4.04], [1.71, 0.514, 1.582], [3.533, 4.474, 9.414]], "Zr": [[2.575, 5.378, 1.752], [3.597, 10.537, 2.486], [5.041, 3.859, 7.71], [3.027, 8.036, 4.656], [7.063, 2.621, 5.282], [1.841, 10.662, 10.565], [9.302, 3.456, 3.177], [3.351, 4.858, 4.909], [1.766, 4.817, 8.275], [0.725, 10.509, 5.123], [5.539, 7.578, 7.194], [0.217, 2.94, 5.805], [0.086, 2.995, 10.599], [2.156, 1.22, 7.839], [8.512, 8.558, 5.715], [4.68, 6.18, 10.144], [6.671, 6.039, 4.576], [6.473, 1.368, 2.189], [6.814, 5.027, 1.389], [6.908, 10.693, 7.64], [4.932, 9.581, 10.008], [9.91, 10.848, 8.586], [2.298, 8.69, 8.007], [4.063, 1.631, 5.409], [1.594, 2.384, 2.806]]}}, "structure_relaxed_by_dft": {"cubic_cell_side_angstrom": 10.908, "positions_angstrom": {"Ba": [[9.828, 10.762, 1.896], [8.631, 5.221, 8.319]], "Hf": [[0.623, 7.03, 10.717], [6.272, 8.473, 2.426], [7.384, 1.988, 10.13], [7.962, 8.108, 10.451], [0.227, 6.78, 6.155], [9.873, 7.038, 2.434], [3.929, 2.86, 10.842]], "O": [[6.983, 3.668, 7.061], [6.124, 1.092, 6.333], [8.253, 8.222, 1.567], [1.239, 8.648, 6.158], [4.84, 6.453, 5.324], [2.049, 9.564, 3.754], [6.823, 6.081, 10.617], [1.312, 6.832, 8.184], [0.142, 4.813, 6.769], [0.577, 5.926, 1.676], [5.83, 10.428, 2.398], [2.27, 2.941, 5.534], [3.318, 4.894, 7.019], [7.468, 7.904, 4.004], [6.996, 3.119, 1.082], [0.294, 3.804, 3.848], [3.59, 9.881, 0.561], [2.715, 0.209, 6.108], [3.188, 6.392, 3.283], [4.435, 8.736, 3.376], [0.017, 8.322, 1.337], [9.144, 3.122, 5.297], [6.553, 9.177, 6.25], [2.754, 6.525, 0.107], [1.995, 6.327, 5.34], [9.604, 7.563, 7.12], [5.594, 5.81, 8.316], [5.948, 6.421, 2.614], [3.143, 1.167, 3.638], [2.996, 3.829, 3.188], [2.68, 1.546, 9.926], [8.8, 5.306, 2.089], [5.662, 3.019, 9.627], [4.58, 1.583, 1.276], [4.153, 7.858, 9.029], [6.04, 0.316, 9.393], [0.56, 4.949, 9.997], [3.944, 2.132, 7.493], [5.912, 8.373, 0.409], [7.676, 0.687, 0.662], [7.311, 6.694, 6.34], [9.524, 6.914, 10.25], [8.836, 10.155, 7.009], [1.03, 10.384, 8.373], [9.906, 9.64, 4.566], [9.07, 9.649, 9.85], [0.362, 1.254, 4.046], [3.382, 10.322, 8.827], [7.239, 4.272, 3.846], [10.503, 2.613, 1.652], [2.056, 3.371, 0.877], [1.006, 2.875, 8.368], [3.807, 8.44, 6.554], [8.318, 1.233, 8.473], [0.201, 1.052, 6.669], [6.622, 8.699, 8.778], [4.993, 3.641, 5.523], [9.072, 3.212, 10.094], [10.047, 6.911, 4.437], [10.898, 0.903, 10.287], [8.198, 1.777, 3.336], [1.506, 8.702, 10.04], [4.627, 4.741, 0.884], [5.644, 1.81, 4.011], [1.721, 0.48, 1.588], [3.528, 4.463, 9.425]], "Zr": [[2.56, 5.336, 1.765], [3.568, 10.486, 2.499], [5.042, 3.863, 7.722], [3.045, 8.005, 4.677], [7.083, 2.672, 5.291], [1.852, 10.657, 10.575], [9.315, 3.48, 3.137], [3.336, 4.85, 4.935], [1.727, 4.797, 8.283], [0.725, 10.499, 5.14], [5.557, 7.59, 7.202], [0.201, 2.923, 5.768], [0.072, 2.993, 10.586], [2.191, 1.201, 7.834], [8.541, 8.545, 5.722], [4.621, 6.124, 10.132], [6.643, 6.074, 4.559], [6.466, 1.422, 2.208], [6.806, 5.053, 1.392], [6.947, 10.707, 7.601], [4.955, 9.628, 9.963], [9.94, 10.889, 8.598], [2.294, 8.684, 8.025], [4.091, 1.653, 5.401], [1.606, 2.334, 2.788]]}}, "run_times": ["melt and quench on the learned potential PET-MAD-S 1.6 (with VASP's single points, to correct its pressure), 6 runs (97 to 103 atoms): 7,470 to 9,944 s each on 4 vCPUs (AMD EPYC).", "r²SCAN+rVV10 relaxation in VASP, 6 runs (97 to 103 atoms): 342 to 1,683 s each on 16 vCPUs (AMD EPYC, Intel Xeon).", "r²SCAN response to a field in VASP, 4 runs (100 to 103 atoms): 2,656 to 3,614 s each on 16 vCPUs (AMD EPYC).", "r²SCAN+rVV10 force constants in VASP, 4 runs (100 to 103 atoms): 708 to 1,315 s each on 16 vCPUs (AMD EPYC).", "r²SCAN+rVV10 elastic constants in VASP, 6 runs (97 to 103 atoms): 1,000 to 1,953 s each on 16 vCPUs (AMD EPYC, Intel Xeon).", "HSE06 levels in VASP, 4 runs (100 to 103 atoms): 354 to 652 s each on 16 vCPUs (AMD EPYC).", "r²SCAN optical spectrum in VASP, 4 runs (100 to 103 atoms): 585 to 2,202 s each on 16 vCPUs (AMD EPYC, Intel Xeon)."]}